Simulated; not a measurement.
{"formula": "Rb2O2", "space_group": "Immm", "property": "Seebeck coefficient against doping and temperature", "of": {"carriers": "electrons"}, "method": {"name": "Boltzmann equation at a constant relaxation time, on r²SCAN's bands with spin–orbit coupling", "program": "The DFT code and BoltzTraP2 26.3.1", "known_error": "In our only tests with gaps over 1 eV in r²SCAN, on three oxides and TiCoSb, whose gaps reach 2.2 eV, it fell short of all 14 measured coefficients, typically by a third."}, "notes": ["BoltzTraP2 interpolated the bands from 141 k-points that symmetry leaves distinct, and misses further points near the edges by about 1 meV.", "Each mass is that of one parabolic band with as many electrons and the same conductivity or Seebeck coefficient.", "The values without an axis are for grains of all orientations side by side.", "While one sign of carrier conducts, the coefficient depends on how the relaxation time changes with energy, and not on its length. The second set of values has scattering in proportion to the density of states, which in doped crystals missed measurements by more, nearly always falling short, and sometimes had the wrong sign.", "The highest power factor is sought among the dopings of 10¹⁷ to 10²¹ per cm³ that give the coefficient the carriers' own sign, and leave the Fermi level within 0.5 eV of the gap.", "Doping only moves the Fermi level in the static crystal's bands, which is crude at 10²¹ per cm³. Phonon drag and polarons are left out, and whether the crystal can be so doped or so heated isn't calculated.", "The remaining notes are on the crystal's structure and ground state.", "The gap in r²SCAN is typically 20 to 30% too narrow, by our tests."], "structure": {"cell": {"a": 4.178, "b": 5.993, "c": 7.061}, "sites": [["Rb", "4i", 0, 0, 0.2561], ["O", "4g", 0, 0.3744, 0]], "relaxed_in": "r²SCAN", "starting_structure": "a calculated one from the Materials Project"}, "values": {"net_doping_per_cm3": [1e+18, 1e+19, 1e+20, 1e+21], "seebeck_coefficient_microvolt_per_K": {"300 K": [-508, -312, -135, -32], "600 K": [-599, -401, -211, -63], "900 K": [-650, -452, -258, -90]}, "seebeck_coefficient_with_scattering_by_density_of_states_microvolt_per_K": {"300 K": [-455, -261, -94, -19], "600 K": [-547, -350, -165, -38], "900 K": [-601, -403, -212, -55]}, "seebeck_coefficient_by_axis_microvolt_per_K": {"a": {"300 K": [-510, -315, -139, -33], "600 K": [-604, -406, -216, -65], "900 K": [-655, -457, -263, -94]}, "b": {"300 K": [-502, -305, -126, -31], "600 K": [-586, -388, -198, -62], "900 K": [-638, -440, -247, -91]}, "c": {"300 K": [-509, -314, -137, -31], "600 K": [-601, -404, -213, -61], "900 K": [-651, -453, -258, -85]}}, "conductivity_over_relaxation_time_1e18_per_ohm_m_s": {"300 K": [0.039, 0.39, 3.8, 31], "600 K": [0.037, 0.37, 3.6, 30], "900 K": [0.035, 0.35, 3.4, 29]}, "conductivity_over_relaxation_time_by_axis_1e18_per_ohm_m_s": {"a": {"300 K": [0.046, 0.46, 4.5, 40], "600 K": [0.044, 0.44, 4.4, 39], "900 K": [0.042, 0.42, 4.2, 38]}, "b": {"300 K": [0.029, 0.29, 2.7, 17], "600 K": [0.025, 0.25, 2.4, 17], "900 K": [0.022, 0.22, 2.1, 17]}, "c": {"300 K": [0.044, 0.44, 4.3, 36], "600 K": [0.042, 0.42, 4.1, 35], "900 K": [0.04, 0.4, 3.9, 34]}}, "fermi_level_above_the_conduction_band_bottom_eV": {"300 K": [-0.09, -0.03, 0.06, 0.29], "600 K": [-0.23, -0.11, 0.02, 0.28], "900 K": [-0.4, -0.22, -0.03, 0.27]}, "conductivity_mass_in_electron_masses": {"300 K": [0.71, 0.72, 0.74, 0.9], "600 K": [0.76, 0.76, 0.78, 0.92], "900 K": [0.81, 0.81, 0.83, 0.96]}, "seebeck_mass_in_electron_masses": {"300 K": [1.1, 1.1, 1.1, 1.1], "600 K": [1.1, 1.1, 1.1, 1.1], "900 K": [1.1, 1.1, 1.1, 1.1]}, "highest_power_factor_over_relaxation_time_1e10_W_per_m_K2_s": {"300 K": 7.0, "600 K": 18, "900 K": 29}, "doping_at_that_power_factor_per_cm3": {"300 K": 1e+20, "600 K": 2e+20, "900 K": 4e+20}, "seebeck_coefficient_at_that_power_factor_microvolt_per_K": {"300 K": -135, "600 K": -146, "900 K": -156}, "gap_of_these_bands_eV": 2.26}, "ground_state": {"method": "r²SCAN", "program": "dft", "energy_above_hull_meV_per_atom": 0, "magnetic_order": "none"}, "notes_on_the_results": {"notes": ["The bands have a gap of 2.26 eV, against a gap of 2.26 eV without spin–orbit coupling.", "Within 0.3 eV of their bottom, the conduction bands have minima at a point near k = (0, 0.26, 0) (2 valleys). Here k is in the reciprocal axes of the conventional cell. Valleys with a barrier of under 15 meV between them count as one."]}, "run_times": {"this_property": ["r²SCAN+SOC single point with band energies, 2 runs (4 atoms, 96 k-points): 17 s (bands at 89 k-points) and 21 s (bands at 84 k-points) on 4 vCPUs (Intel Xeon).", "BoltzTraP2, band interpolation and Boltzmann transport (4 atoms, 3 bands, 141 irreducible k-points): 4 s on 4 vCPUs (Intel Xeon).", "BoltzTraP2, band interpolation and search for valleys (4 atoms, 3 bands, 141 irreducible k-points): 4 s on 4 vCPUs (Intel Xeon).", "Together these used 3.1 vCPU-minutes."]}}